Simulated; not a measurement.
{"formula": "In8Sn", "space_group": "I4/mmm", "property": "optical response and colour of a metal", "method": {"name": "r²SCAN", "program": "dft", "known_error": "In our tests on 21 metals, its reflectance near 633 nm missed the measured one by 4 percentage points in the median, but by 19 to 28 in copper, TiN and AuAl₂, and in an earlier test by 38 in VN."}, "notes": ["The spectrum is that of independent particles, without local fields or spin–orbit coupling. The free electrons' damping isn't calculated, but taken as 0.1 eV. The transitions between bands are smeared by 0.1 eV, and their lifetimes, which would smooth peaks and dips, are left out.", "A reflectance is a flat surface's at normal incidence, and the colour is that of its mirror reflection in daylight. They and ε are means over polarisations. The film is free-standing and has that mean ε, and the sunlight is AM1.5G. The sphere is far smaller than the wavelength, and a value for a range is a mean over photon energy.", "The lowest plasmon is taken as the first energy at which ε₁ rises through zero with an ε₂ under 2, or under 5 if that zero is sharp. The strongest peak of energy loss can lie far higher. Over 8 eV ε₁ often grazes zero, so the plasmon can be many eV wide, and another zero could have counted. Its energy hasn't been tested against measurement.", "The remaining notes are on the crystal's structure and ground state.", "r²SCAN puts grey tin, the reference for Sn, about 0.1 eV per atom too far below white tin, the metal (against the real difference in Mehl et al., arXiv:2010.07168). So a metal's formation energy can be about 0.1 eV too high for each Sn atom, as our fit to measured intermetallics also finds, with a wide scatter. That changes its energy above the hull only where elemental Sn is a competing phase."], "values": {"unscreened_plasma_energy_of_free_electrons_eV": 8.84, "least_unscreened_plasma_energy_over_polarisations_eV": 8.67, "polarisation_of_plasmon_and_onset": "none, as they are those of the mean ε", "lowest_plasmon_eV": 11.27, "interband_onset_eV": null, "reflectance_percent": {"450 nm": 89, "550 nm": 87, "633 nm": 88, "650 nm": 89}, "permittivity_at_633_nm": {"ε1": -40, "ε2": 18}, "interband_ε2": {"0.5 eV": 99, "0.75 eV": 44, "1 eV": 44, "1.25 eV": 48, "1.5 eV": 35, "2 eV": 16, "3 eV": 5.0, "5 eV": 1.0}, "plasmonic_quality_−ε1/ε2_at_633_nm": 2.2, "colour_CIELAB": {"L*": 95, "a*": 0, "b*": -1, "C*": 1}, "sunlight_absorbed_by_an_opaque_piece_percent": 11, "daylight_through_a_10_nm_film_percent": 13, "width_of_hyperbolic_range_eV": 0.0, "absorption_of_a_small_sphere_in_water_um2_per_um3": {"400 to 700 nm": 4.0, "700 to 1350 nm": 1.2}, "mean_interband_ε2_from_800_to_2500_nm": 49}, "structure": {"cell": {"a": 9.531, "c": 5.231}, "sites": [["In", "8h", 0.3337, 0.3337, 0], ["In", "8i", 0.3329, 0, 0], ["Sn", "2a", 0, 0, 0]], "relaxed_in": "r²SCAN", "starting_structure": "a calculated one from the Alexandria database"}, "ground_state": {"method": "r²SCAN", "program": "dft", "energy_above_hull_meV_per_atom": 37, "magnetic_order": "none"}, "notes_on_the_results": {"notes": ["The free electrons' plasma energy is 8.84 eV (8.7 across c and 9.2 along c). With the transitions between bands, the lowest plasmon lies at 11.27 eV, where the mean ε₁ rises through zero and ε₂, with the free electrons' part, is 0.10.", "The mean ε₂ of the transitions between bands is already over 1 at 0.3 eV, the lowest energy that is looked at, so no onset is given. A clear window, in which it stays under 1 just above the plasmon, is looked for only where the plasmon lies under 5 eV.", "The absorption of a small sphere of it in water has no strong, clear peak between 0.5 and 5 eV, but rises to 68 μm² per μm³ by 5 eV. The sphere's plasmon needs ε₁ near −3.5 and a small ε₂."]}, "run_times": {"this_property": ["r²SCAN single point with independent-particle optics (9 atoms, 320 k-points, 80-point k-mesh for the optics, 128 bands, k·p interpolation between the k-points): 2.1 min on 4 vCPUs (AMD EPYC)."]}}